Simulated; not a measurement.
{"formula": "CaBi2Ta2O9", "space_group": "Cmc2_1", "property": "Pockels effect", "method": {"name": "r²SCAN perturbation theory for χ⁽²⁾, the Raman tensors, the Born charges and the vibrations at Γ, in a clamped cell at 0 K and at low optical frequency", "program": "The DFT code, with our own scripts for combining those by Veithen, Gonze and Ghosez's formula", "known_error": "In our tests on ten bulk crystals with gaps over 1.5 eV in r²SCAN, a main entry was typically 16% from the measured one and 0.6 to 1.3 times it, but three or four times off against films of AlN and GaN, and other entries were rougher."}, "notes": ["r is in Voigt's notation, with x, y and z along a, b and c. Symmetry gives the entries that aren't listed, and all change sign in the inverted crystal.", "Each largest value is over all polarisations of the light and directions of the field. The field's sense, which isn't given, is the one that makes r positive, and its parts' signs follow that.", "A field E changes the refractive index n by −n³rE/2.", "A direction in square brackets is a lattice vector's.", "Where a cation has a lone pair, as Pb, Bi and Sn can, r²SCAN can greatly overstate the polar distortion, as it did in PbTiO₃ and Sn₂P₂S₆.", "The tests that give the known error had no compound of Bi.", "The values leave out spin–orbit coupling.", "The remaining notes are on the crystal's structure and ground state.", "With spin–orbit coupling a gap in r²SCAN is usually too narrow, so it needn't be nearer the real one than the gap without."], "caution": "The crystal's structure or ground state is in some doubt; see the notes after the results.", "values": {"largest_r_pm_per_V": 15.2, "largest_n3r_pm_per_V": 181, "largest_n3r_over_the_permittivity_along_the_field_pm_per_V": 3.24, "of_the_largest_r": {"light_polarised": "along [011]", "field": "at θ = 42° from z and φ = 90° from x", "electrons_part_pm_per_V": 0.61, "ions_part_pm_per_V": 14.6, "clamped_permittivity_along_the_field": 56.0, "vibrations_that_give_most": [{"frequency_cm-1": 43, "part_pm_per_V": 2.41, "kinetic_energy": "63% on Bi and 26% on Ta"}, {"frequency_cm-1": 40, "part_pm_per_V": 2.04, "kinetic_energy": "54% on Bi, 32% on Ta and 10% on O"}, {"frequency_cm-1": 187, "part_pm_per_V": 1.77, "kinetic_energy": "54% on O, 21% on Ca and 17% on Ta"}]}, "r_pm_per_V": {"r33": 11.4, "r23": 11.1, "r42": 10.2, "r51": -2.69, "r13": 1.3}, "electrons_parts_pm_per_V": {"r33": 0.8, "r23": 0.3, "r42": 0.3, "r51": 0.01, "r13": 0.01}, "ions_parts_pm_per_V": {"r33": 10.6, "r23": 10.8, "r42": 9.93, "r51": -2.7, "r13": 1.29}, "refractive_indices_for_light_polarised": {"along a": 2.269, "along b": 2.293, "along c": 2.275}}, "structure": {"cell": {"a": 25.101, "b": 5.435, "c": 5.491}, "sites": [["Ca", "4a", 0, 0.2447, 0], ["Bi", "8b", 0.1989, 0.2213, 0.0418], ["Ta", "8b", 0.0815, 0.2525, 0.4659], ["O", "4a", 0, 0.3274, 0.4297], ["O", "8b", 0.0615, 0.0371, 0.7342], ["O", "8b", 0.0858, 0.4483, 0.1515], ["O", "8b", 0.1543, 0.1722, 0.4522], ["O", "8b", 0.251, 0.484, 0.2635]], "relaxed_in": "r²SCAN", "starting_structure": "a measured one from the Crystallography Open Database"}, "ground_state": {"method": "r²SCAN", "program": "dft", "energy_above_hull_meV_per_atom": 0, "magnetic_order": "none"}, "notes_on_the_results": {"notes": ["The electrons' response keeps r²SCAN's own gap, which is about 3.5 eV on its k-mesh, though a mesh can miss the band edges. The cell is clamped, as above its acoustic resonances, so the part that a piezoelectric strain adds is left out.", "The product n³r is largest for about the same light and field as r.", "The ratio of n³r to the clamped permittivity along the field is largest for about the same light and field as r.", "The remaining notes are on the crystal's structure and ground state.", "Learned potentials relaxed some other structures of this formula and put them higher, and DFT didn't calculate them, so one may still be lower.", "Without spin–orbit coupling, a wide gap in r²SCAN of an oxide of Bi is typically within about 10% of the measured edge of absorption."]}, "run_times": {"this_property": ["r²SCAN DFPT Raman tensors and χ⁽²⁾ with their ground state (28 atoms, 3×3×3 k-mesh, 4×4×4 k-mesh for the density and further k-points of its own for the field's response): 3.8 min on 16 vCPUs (AMD EPYC).", "r²SCAN DFPT Γ-point phonons, permittivity and Born charges with their ground state (28 atoms, 36 k-points, further k-points of its own for the field's response): 5.5 min on 4 vCPUs (Intel Xeon 6975P-C).", "r²SCAN DFPT Γ-point phonons with their ground state (28 atoms, 100 k-points): 2.7 min on 16 vCPUs (AMD EPYC).", "Together these used 2.1 vCPU-hours."]}}